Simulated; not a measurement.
{"material": "amorphous Si₅₄B₄₆ oxide", "family": "silicate glasses and oxynitrides", "design": {"base": "B", "second": "Si", "second_percent": 54, "third": null, "third_percent": 0, "fourth": null, "fourth_percent": 0, "nitrogen": 0}, "nominal_atomic_percent": {"B": 16.61, "O": 63.9, "Si": 19.49}, "method": "One cell of this glass, which learned potentials quenched from the melt and DFT then relaxed. One cell's values scatter about the glass's. Springs kept the hot anions from pairing. So fast a quench leaves more disorder than a real glass has, and the composition may really crystallise or unmix. VASP then calculated the cells in r²SCAN+rVV10 at one k-point, without spin. A cell counts as relaxed if no force is over 0.15 eV/Å. A learned potential proposes how the ions follow a strain or a field, and directions in which it slides are pinned. That can leave one cell's modulus a fifth too high. The moduli are Voigt's averages, an upper bound. Neighbours are counted within 1.32 times the cation's usual distance to its three nearest anions, and their means are over the cations. The mean bond length averages each kind of bond's median. The formation energy is from the elements' crystals and molecules, whose runs had their own cutoff and k-meshes, with no correction. The electrons' responses are plain r²SCAN's. The spectrum is of independent electrons on a finer mesh, with the empty bands raised by HSE06's shift. Tauc's line is fitted where α is 30,000 to 200,000 per cm, and no gap is given where it ends well below the cells' lowest transitions. The index is at 633 nm, from ε∞ in a finite field, with that spectrum's dispersion.", "check_against_measurements": {"summary": "Against measurements on dense films and bulk glasses of oxides and oxynitrides, this method's mean error, and its root-mean-square error in a change, were: density 1% low and 5% (45 cases); Young's modulus 18% low and 21% (29 cases); index 1% high and 3% (34 cases); dielectric constant κ 3% low and 37% (76 cases); Tauc gap 13% low and 23% (31 cases, and 1 with no value). Over amorphous materials of all sorts, they were 1% high and 2% for 50 bond lengths, and 1% high and 13% for 53 coordination numbers. No formation energy or thermal conductivity was compared.", "properties": {"density": {"bar": "met", "least_change_taken_as_resolved": "12%"}, "Young's modulus": {"bar": "missed, with an error in a change of 21% (23% among films), against a bar of 11% and 64% for predicting no change", "least_change_taken_as_resolved": "26%"}, "refractive index": {"bar": "missed, with an error in a change of 4.1% among films, against a bar of 3.5% and 19% for predicting no change", "least_change_taken_as_resolved": "7%"}, "dielectric constant κ": {"bar": "missed, with an error in a change of 37% (45% among films), against a bar of 15% and 90% for predicting no change", "least_change_taken_as_resolved": "57%"}, "Tauc gap": {"bar": "missed, with an error in a change of 23%, against a bar of 9% and 39% for predicting no change", "least_change_taken_as_resolved": "26%"}, "mean bond length": {"bar": "missed, with an error in a change of 2.7% among films, against a bar of 2% and 22% for predicting no change", "least_change_taken_as_resolved": "4%"}, "mean coordination number": {"bar": "missed, with an error in a change of 13% (15% among films), against a bar of 10% and 69% for predicting no change", "least_change_taken_as_resolved": "17%"}}}, "atoms_in_the_cell": {"B": 16, "O": 62, "Si": 19}, "density_g_per_cm3": 2.2, "youngs_modulus_gpa": 48.992, "mean_coordination": 3.514, "mean_bond_length_angstrom": 1.524, "formation_energy_ev_per_atom": -2.76, "static_dielectric_constant": 3.917, "refractive_index": 1.49, "tauc_gap_ev": 8.211, "bulk_modulus_gpa": 25.782, "shear_modulus_gpa": 20.702, "electronic_dielectric_constant": 2.198, "hse06_gap_between_levels_at_gamma_ev": 7.476, "failures": [], "structure_from_the_learned_potential": {"cubic_cell_side_angstrom": 10.888, "positions_angstrom": {"B": [[1.568, 7.356, 5.725], [10.772, 9.497, 2.27], [2.636, 5.74, 1.397], [5.659, 6.35, 1.832], [9.636, 0.045, 8.096], [10.045, 0.901, 2.924], [0.273, 6.551, 9.515], [3.476, 10.24, 7.79], [5.383, 5.51, 8.402], [1.08, 10.474, 8.057], [1.592, 9.022, 3.854], [2.498, 1.652, 1.451], [6.355, 10.382, 10.833], [3.398, 2.655, 8.296], [7.773, 8.895, 6.292], [9.572, 5.093, 3.086]], "O": [[0.249, 7.027, 5.803], [10.073, 10.661, 2.154], [3.269, 5.331, 0.238], [6.684, 9.954, 9.571], [4.972, 8.244, 5.1], [2.481, 4.871, 2.439], [1.518, 2.621, 1.552], [4.507, 10.046, 6.953], [10.571, 6.952, 8.352], [7.267, 2.232, 9.627], [6.921, 6.616, 4.26], [4.544, 2.285, 8.103], [1.303, 3.153, 4.083], [9.209, 3.837, 0.525], [6.846, 9.83, 5.877], [2.637, 1.031, 0.25], [1.148, 7.43, 10.042], [2.474, 6.74, 6.536], [2.141, 3.041, 8.42], [4.724, 10.766, 4.39], [3.721, 10.497, 9.112], [4.881, 6.923, 2.805], [3.32, 1.307, 2.509], [9.317, 10.153, 9.168], [9.366, 1.967, 2.446], [2.48, 9.833, 3.188], [7.949, 8.589, 7.646], [6.452, 5.758, 7.584], [10.714, 0.962, 4.124], [5.479, 5.042, 1.506], [2.121, 6.993, 1.542], [0.207, 8.827, 1.133], [8.322, 8.186, 10.516], [2.182, 10.153, 7.311], [8.544, 8.29, 5.316], [0.713, 2.281, 6.365], [10.789, 10.693, 7.408], [8.776, 1.025, 7.679], [2.359, 0.886, 4.915], [6.74, 9.693, 1.063], [8.923, 5.773, 6.653], [6.547, 7.034, 1.083], [0.352, 4.732, 7.241], [0.031, 5.327, 10.103], [7.802, 3.474, 7.37], [10.775, 4.661, 2.569], [8.432, 4.351, 2.889], [8.46, 5.213, 9.222], [4.148, 5.425, 7.86], [9.499, 6.279, 3.749], [7.064, 2.573, 1.331], [5.539, 5.381, 9.743], [5.68, 0.654, 0.132], [9.758, 2.99, 9.069], [8.315, 8.214, 2.538], [4.562, 5.693, 5.171], [1.159, 10.643, 9.411], [0.287, 8.997, 3.486], [4.909, 3.096, 10.806], [2.071, 8.27, 4.868], [2.645, 9.265, 0.268], [2.666, 4.151, 6.156]], "Si": [[6.235, 2.152, 10.878], [2.563, 10.596, 10.241], [7.901, 5.064, 7.698], [4.763, 4.691, 0.102], [1.54, 8.121, 0.545], [10.465, 6.131, 6.969], [8.051, 9.15, 9.197], [3.51, 5.516, 6.377], [8.328, 7.38, 3.975], [1.271, 3.826, 2.641], [9.622, 4.347, 9.966], [8.359, 2.384, 8.437], [1.014, 1.773, 4.858], [5.323, 6.87, 4.363], [5.251, 9.761, 5.568], [3.282, 0.25, 3.742], [8.493, 3.146, 1.786], [7.548, 8.289, 1.087], [1.418, 3.572, 7.016]]}}, "structure_relaxed_by_dft": {"cubic_cell_side_angstrom": 10.863, "positions_angstrom": {"B": [[1.58, 7.355, 5.696], [10.7, 9.461, 2.257], [2.649, 5.765, 1.479], [5.684, 6.306, 1.85], [9.592, 0.055, 8.055], [10.003, 0.883, 2.95], [0.285, 6.513, 9.512], [3.471, 10.214, 7.758], [5.356, 5.515, 8.41], [1.066, 10.45, 8.018], [1.557, 9.029, 3.842], [2.524, 1.681, 1.428], [6.323, 10.326, 10.788], [3.363, 2.646, 8.326], [7.785, 8.89, 6.256], [9.551, 5.095, 3.039]], "O": [[0.257, 7.044, 5.81], [10.007, 10.635, 2.15], [3.278, 5.332, 0.322], [6.649, 9.887, 9.527], [4.956, 8.205, 5.102], [2.475, 4.902, 2.528], [1.556, 2.661, 1.549], [4.507, 10.027, 6.924], [10.55, 6.936, 8.359], [7.225, 2.218, 9.576], [6.934, 6.633, 4.244], [4.497, 2.247, 8.125], [1.201, 3.164, 4.085], [9.209, 3.745, 0.501], [6.84, 9.801, 5.838], [2.635, 1.058, 0.224], [1.178, 7.37, 10.051], [2.493, 6.702, 6.469], [2.115, 3.06, 8.436], [4.716, 10.722, 4.354], [3.708, 10.454, 9.086], [4.875, 6.876, 2.805], [3.352, 1.322, 2.475], [9.271, 10.171, 9.154], [9.341, 1.98, 2.52], [2.408, 9.879, 3.169], [7.963, 8.579, 7.608], [6.432, 5.798, 7.603], [10.704, 0.906, 4.139], [5.516, 4.993, 1.524], [2.137, 7.024, 1.597], [0.176, 8.799, 1.115], [8.325, 8.156, 10.478], [2.175, 10.139, 7.271], [8.575, 8.304, 5.283], [0.704, 2.257, 6.378], [10.744, 10.649, 7.37], [8.723, 1.021, 7.612], [2.39, 0.951, 4.894], [6.715, 9.643, 1.049], [8.891, 5.793, 6.644], [6.578, 6.992, 1.112], [0.343, 4.731, 7.207], [0.036, 5.278, 10.079], [7.744, 3.489, 7.334], [10.746, 4.67, 2.5], [8.4, 4.37, 2.83], [8.438, 5.185, 9.21], [4.131, 5.388, 7.851], [9.501, 6.262, 3.741], [7.051, 2.523, 1.314], [5.507, 5.37, 9.75], [5.65, 0.627, 0.107], [9.724, 2.964, 8.995], [8.353, 8.208, 2.515], [4.604, 5.639, 5.173], [1.15, 10.64, 9.372], [0.253, 8.955, 3.468], [4.881, 3.074, 10.796], [2.07, 8.288, 4.849], [2.621, 9.267, 0.28], [2.667, 4.107, 6.142]], "Si": [[6.206, 2.125, 10.838], [2.55, 10.585, 10.212], [7.869, 5.075, 7.682], [4.755, 4.668, 0.138], [1.534, 8.108, 0.563], [10.438, 6.14, 6.96], [8.043, 9.122, 9.162], [3.521, 5.47, 6.354], [8.35, 7.383, 3.958], [1.262, 3.845, 2.646], [9.605, 4.299, 9.931], [8.307, 2.375, 8.377], [0.999, 1.768, 4.862], [5.33, 6.839, 4.362], [5.246, 9.73, 5.541], [3.282, 0.277, 3.716], [8.471, 3.114, 1.781], [7.56, 8.257, 1.078], [1.406, 3.561, 7.014]]}}, "run_times": ["melt and quench on the learned potential PET-MAD-S 1.6, 6 runs (97 atoms): 3,060 to 8,305 s each on 4 vCPUs (AMD EPYC, Intel Xeon).", "r²SCAN+rVV10 relaxation in VASP, 6 runs (97 atoms): 259 to 759 s each on 16 vCPUs (AMD EPYC, Intel Xeon).", "r²SCAN response to a field in VASP, 4 runs (97 atoms): 766 to 1,825 s each on 16 vCPUs (AMD EPYC, Intel Xeon).", "r²SCAN response to a field in VASP (again, by damped steps, as the Born charges had missed their sum rule) (97 atoms): 1,019 s on 16 vCPUs (Intel Xeon).", "r²SCAN+rVV10 force constants in VASP, 4 runs (97 atoms): 427 to 694 s each on 16 vCPUs (AMD EPYC, Intel Xeon).", "r²SCAN+rVV10 elastic constants in VASP, 6 runs (97 atoms): 722 to 1,145 s each on 16 vCPUs (AMD EPYC, Intel Xeon).", "HSE06 levels in VASP, 4 runs (97 atoms): 102 to 140 s each on 16 vCPUs (AMD EPYC).", "r²SCAN optical spectrum in VASP, 4 runs (97 atoms): 299 to 414 s each on 16 vCPUs (AMD EPYC, Intel Xeon)."]}